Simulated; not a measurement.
{"formula": "C29H35NO6", "space_group": "P1", "property": "refractive index and optical absorption", "method": {"name": "r²SCAN+rVV10 by independent particles, moved to HSE06's gap, without excitons, local fields, phonons or spin–orbit coupling", "program": "dft", "known_error": "In our tests on three crystals of molecules or rare-gas atoms the refractive index was 6 to 9% too high, partly because their relaxed cells are denser than the measured ones."}, "notes": ["Local fields, which are strong in a molecule or a molecular ion, would lower the index most along its bonds, and can halve the birefringence, though they hardly changed a carbonate's.", "The onsets rest on HSE06's gap, which is too narrow in such crystals, and leave out excitons, which lower a real edge and so take back much of that error, or reverse it. In our two tests, that gap lay 0.3 and 0.4 eV above the measured edge of absorption.", "Coordinates of k are in the reciprocal axes of the conventional cell.", "The remaining notes are on the crystal's structure and ground state.", "In a crystal of molecules, the gap in r²SCAN+rVV10 was typically 35 to 45% narrower than by G₀W₀ in our tests."], "caution": "Some of these results are doubtful; see the notes after them.", "structure": {"cell": {"a": 5.687, "b": 9.931, "c": 12.221, "alpha": 113.1, "beta": 91.66, "gamma": 96.35}, "sites": [["C", "1a", 0, 0, 0], ["C", "1a", -0.0029, 0.6361, 0.7239], ["C", "1a", 0.02, 0.5878, 0.0583], ["C", "1a", 0.0446, 0.3642, 0.5446], ["C", "1a", 0.1144, 0.76, 0.4152], ["C", "1a", 0.2003, 0.619, 0.6614], ["C", "1a", 0.2234, 0.4825, 0.572], ["C", "1a", 0.2769, 0.5593, 0.059], ["C", "1a", 0.3053, 0.4348, 0.0989], ["C", "1a", 0.3107, 0.0906, 0.7717], ["C", "1a", 0.3605, 0.1393, 0.6816], ["C", "1a", 0.3778, 0.5296, 0.9391], ["C", "1a", 0.3942, 0.1472, 0.2647], ["C", "1a", 0.4519, 0.8168, 0.1484], ["C", "1a", 0.4813, 0.1182, 0.8646], ["C", "1a", 0.5488, 0.1735, 0.4701], ["C", "1a", 0.5846, 0.2138, 0.681], ["C", "1a", 0.5886, 0.2023, 0.3632], ["C", "1a", 0.6144, 0.0717, 0.2454], ["C", "1a", 0.6513, 0.254, 0.5809], ["C", "1a", 0.7007, 0.1972, 0.8675], ["C", "1a", 0.7434, 0.5935, 0.4031], ["C", "1a", 0.752, 0.2438, 0.7767], ["C", "1a", 0.7699, 0.9048, 0.3205], ["C", "1a", 0.7717, 0.1034, 0.1611], ["C", "1a", 0.7889, 0.8583, 0.5489], ["C", "1a", 0.8196, 0.5177, 0.6977], ["C", "1a", 0.8489, 0.751, 0.4281], ["C", "1a", 0.8403, 0.3803, 0.607], ["H", "1a", -0.0003, 0.6814, 0.035], ["H", "1a", 0.0637, 0.2573, 0.4757], ["H", "1a", 0.1057, 0.1081, 0.0294], ["H", "1a", 0.1134, 0.9137, 0.9739], ["H", "1a", 0.1536, 0.6982, 0.3235], ["H", "1a", 0.1993, 0.8732, 0.4438], ["H", "1a", 0.1358, 0.0334, 0.7701], ["H", "1a", 0.1907, 0.7102, 0.471], ["H", "1a", 0.2029, 0.3333, 0.0354], ["H", "1a", 0.2389, 0.4587, 0.1866], ["H", "1a", 0.2239, 0.121, 0.6116], ["H", "1a", 0.2361, 0.0845, 0.2766], ["H", "1a", 0.3011, 0.4197, 0.8757], ["H", "1a", 0.3402, 0.7113, 0.6831], ["H", "1a", 0.3823, 0.4672, 0.5241], ["H", "1a", 0.3386, 0.6104, 0.9039], ["H", "1a", 0.3721, 0.2131, 0.2136], ["H", "1a", 0.444, 0.0811, 0.9355], ["H", "1a", 0.4176, 0.0792, 0.4572], ["H", "1a", 0.4909, 0.4171, 0.1025], ["H", "1a", 0.5693, 0.5301, 0.9472], ["H", "1a", 0.5503, 0.5849, 0.4022], ["H", "1a", 0.5972, 0.8492, 0.5556], ["H", "1a", 0.6627, 0.531, 0.7474], ["H", "1a", 0.7035, 0.3016, 0.3733], ["H", "1a", 0.7902, 0.5167, 0.3169], ["H", "1a", 0.812, 0.5622, 0.4729], ["H", "1a", 0.8305, 0.2228, 0.9419], ["H", "1a", 0.8707, 0.8316, 0.6185], ["H", "1a", 0.8547, 0.9719, 0.5639], ["H", "1a", 0.8702, 0.9863, 0.9277], ["H", "1a", 0.9254, 0.3025, 0.7785], ["H", "1a", 0.9153, 0.4894, 0.9916], ["H", "1a", 0.9488, 0.6071, 0.1444], ["H", "1a", 0.9774, 0.7417, 0.794], ["O", "1a", 0.3683, 0.8478, 0.0704], ["O", "1a", 0.4227, 0.6867, 0.1549], ["O", "1a", 0.7164, 0.7809, 0.3352], ["O", "1a", 0.7955, 0.2201, 0.1497], ["O", "1a", 0.8767, 0.9865, 0.0968], ["O", "1a", 0.9415, 0.9971, 0.3661], ["N", "1a", 0.5965, 0.9261, 0.2454]], "relaxed_in": "r²SCAN+rVV10", "starting_structure": "a measured one from the Crystallography Open Database"}, "values": {"refractive_index_at_long_wavelengths": 1.69, "electronic_permittivity": 2.86, "refractive_index_at_589_nm": 1.73, "refractive_index_at_589_nm_by_polarisation": {"at 42° from b": 1.63, "at 48° from a": 1.76, "at 22° from c": 1.8}, "birefringence_at_long_wavelengths": 0.137, "birefringence_at_589_nm": 0.172, "abbe_number": 23, "onset_of_direct_absorption_at_1_per_μm_eV": 4.16, "onset_above_band_gap_eV": 0.02, "onset_of_direct_absorption_at_10_per_μm_eV": 4.16, "direct_absorption_at_589_nm_per_μm": 0, "efficiency_of_an_ideal_solar_cell_0.5_μm_thick_by_direct_absorption_percent": 0.0}, "ground_state": {"method": "r²SCAN+rVV10", "program": "dft", "energy_above_hull_meV_per_atom": 164, "magnetic_order": "none"}, "notes_on_the_results": {"notes": ["Every transition is moved up by 0.75 eV, which makes the least direct gap 4.16 eV, as in HSE06. That is also its band gap, to within 0.02 eV.", "The transition across r²SCAN+rVV10's least direct gap, at a point near k = (−0.35, 0.21, 0.44), is allowed: its Kane energy 2|p|²/m is 1.41 eV, as a mean over polarisations.", "Some polarisation reaches 1 per μm at 4.16 eV, but from 4.40 to 4.68 eV none does, and only at 4.77 eV do they all. The first polarisation lies at 18° from c and the last at 55° from c, 51° apart. In between, the strongest absorption falls back to 0.00 per μm, at 4.41 eV.", "Up to 11 eV, the mean ε₂, smoothed by 0.1 eV, has 5 peaks, of which the lowest in energy and the most prominent are 1.4 at 4.9 eV, 1.6 at 5.3 eV, 2.7 at 6.0 eV and 1.4 at 7.6 eV.", "A weaker band lies below the main absorption, and the onset at 1 per μm may be either's.", "The remaining notes are on the crystal's structure and ground state.", "Its volume ends 6% smaller than in the measured structure from which it began. The calculation leaves out thermal and zero-point expansion."]}, "run_times": {"this_property": ["HSE06 single point with band energies (71 atoms, 12 k-points, bands at 6 k-points): 78 s on 32 vCPUs (Intel Xeon).", "r²SCAN+rVV10 single point with independent-particle optics (71 atoms, 30 k-points, 256 bands, k·p interpolation between the k-points): 2.8 min on 16 vCPUs (Intel Xeon).", "r²SCAN+rVV10 single point with independent-particle optics (71 atoms, 30 k-points, 1 k-point for the optics, 96 empty bands): 79 s on 16 vCPUs (Intel Xeon).", "Together these used 1.8 vCPU-hours."]}}